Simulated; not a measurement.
{"formula": "BN", "space_group": "R3m", "property": "Seebeck coefficient against doping and temperature", "of": {"carriers": "electrons"}, "method": {"name": "Boltzmann equation at a constant relaxation time, on r²SCAN's bands with spin–orbit coupling and without rVV10", "program": "The DFT code and BoltzTraP2 26.3.1", "known_error": "In our only tests with gaps over 1 eV in r²SCAN, on three oxides and TiCoSb, whose gaps reach 2.2 eV, it fell short of all 14 measured coefficients, typically by a third."}, "notes": ["BoltzTraP2 interpolated the bands from 789 k-points that symmetry leaves distinct, and misses further points near the edges by about 1 meV.", "Each mass is that of one parabolic band with as many electrons and the same conductivity or Seebeck coefficient.", "The values without an axis are for grains of all orientations side by side.", "While one sign of carrier conducts, the coefficient depends on how the relaxation time changes with energy, and not on its length. The second set of values has scattering in proportion to the density of states, which in doped crystals missed measurements by more, nearly always falling short, and sometimes had the wrong sign.", "Doping only moves the Fermi level in the static crystal's bands, which is crude at 10²¹ per cm³. Phonon drag and polarons are left out, and whether the crystal can be so doped or so heated isn't calculated.", "The remaining notes are on the crystal's structure and ground state.", "The gap in r²SCAN+rVV10 is typically 20 to 30% too narrow, by our tests."], "caution": "Some of these results are doubtful; see the notes after them.", "values": {"net_doping_per_cm3": [1e+18, 1e+19, 1e+20, 1e+21], "seebeck_coefficient_microvolt_per_K": {"300 K": [-556, -359, -174, -51], "600 K": [-649, -451, -258, -99], "900 K": [-706, -508, -312, -139]}, "seebeck_coefficient_with_scattering_by_density_of_states_microvolt_per_K": {"300 K": [-505, -310, -133, -29], "600 K": [-597, -399, -208, -58], "900 K": [-648, -450, -256, -86]}, "seebeck_coefficient_by_axis_microvolt_per_K": {"a": {"300 K": [-557, -360, -174, -52], "600 K": [-650, -452, -258, -99], "900 K": [-707, -509, -314, -141]}, "c": {"300 K": [-556, -359, -173, -50], "600 K": [-648, -450, -256, -96], "900 K": [-702, -504, -308, -133]}}, "conductivity_over_relaxation_time_1e18_per_ohm_m_s": {"300 K": [0.056, 0.56, 5.5, 52], "600 K": [0.054, 0.54, 5.4, 51], "900 K": [0.052, 0.52, 5.2, 50]}, "conductivity_over_relaxation_time_by_axis_1e18_per_ohm_m_s": {"a": {"300 K": [0.066, 0.66, 6.5, 62], "600 K": [0.064, 0.64, 6.4, 61], "900 K": [0.062, 0.62, 6.2, 59]}, "c": {"300 K": [0.036, 0.36, 3.5, 33], "600 K": [0.035, 0.34, 3.4, 32], "900 K": [0.033, 0.33, 3.3, 31]}}, "fermi_level_above_the_conduction_band_bottom_eV": {"300 K": [-0.1, -0.04, 0.03, 0.21], "600 K": [-0.26, -0.14, -0.01, 0.2], "900 K": [-0.44, -0.26, -0.07, 0.18]}, "conductivity_mass_in_electron_masses": {"300 K": [0.51, 0.51, 0.51, 0.54], "600 K": [0.52, 0.52, 0.52, 0.55], "900 K": [0.54, 0.54, 0.54, 0.57]}, "seebeck_mass_in_electron_masses": {"300 K": [1.6, 1.6, 1.6, 1.7], "600 K": [1.7, 1.7, 1.7, 1.8], "900 K": [1.7, 1.7, 1.7, 1.8]}, "highest_power_factor_over_relaxation_time_1e10_W_per_m_K2_s": {"300 K": 18, "600 K": 51, "900 K": 97}, "doping_at_that_power_factor_per_cm3": {"300 K": 2e+20, "600 K": 6e+20, "900 K": 1e+21}, "seebeck_coefficient_at_that_power_factor_microvolt_per_K": {"300 K": -129, "600 K": -127, "900 K": -139}, "gap_of_these_bands_eV": 4.65}, "structure": {"cell": {"a": 2.5, "c": 9.759}, "sites": [["B", "3a", 0, 0, 0], ["N", "3a", 0, 0, 0.333]], "relaxed_in": "r²SCAN+rVV10", "starting_structure": "a calculated one from the Materials Project"}, "ground_state": {"method": "r²SCAN+rVV10", "program": "dft", "energy_above_hull_meV_per_atom": 0, "magnetic_order": "none"}, "notes_on_the_results": {"notes": ["The bands have a gap of 4.65 eV, against a gap of 4.65 eV without spin–orbit coupling.", "Within 0.3 eV of their bottom, the conduction bands have minima at the zone-boundary point k = (0, 0.5, 1) (3 valleys). Here k is in the reciprocal axes of the conventional cell. Valleys with a barrier of under 15 meV between them count as one.", "The highest power factor is sought among the dopings of 10¹⁷ to 10²¹ per cm³ that give the coefficient the carriers' own sign, and leave the Fermi level within 0.5 eV of the gap. At 900 K it is still rising at one of those limits."]}, "run_times": {"this_property": ["r²SCAN single point, 2 runs (2 atoms): 5 s (675 k-points) and 6 s (2,560 k-points) on 4 vCPUs (AMD EPYC).", "r²SCAN single point with band energies, 3 runs (2 atoms, 675 k-points): from 4 s to 5 s (both of those: bands at 30 k-points) on 4 vCPUs (AMD EPYC), summing to 14 s.", "r²SCAN+SOC single point with band energies, 3 runs (2 atoms, 675 k-points): from 7 s (bands at 300 k-points) to 8 s (bands at 264 k-points) on 4 vCPUs (AMD EPYC), summing to 22 s.", "BoltzTraP2, band interpolation and Boltzmann transport (2 atoms, 4 bands, 789 irreducible k-points): 31 s on 4 vCPUs (AMD EPYC).", "BoltzTraP2, band interpolation and search for valleys (2 atoms, 4 bands, 789 irreducible k-points): 27 s on 4 vCPUs (AMD EPYC).", "Together these used 7.0 vCPU-minutes."]}}